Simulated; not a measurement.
{"material": "amorphous Al₆₆Ta₂₅Ti₉ oxide", "family": "amorphous high-κ oxides", "design": {"base": "Al", "second": "Ti", "second_percent": 9, "third": "Ta", "third_percent": 25, "fourth": null, "fourth_percent": 0, "nitrogen": 0}, "nominal_atomic_percent": {"Al": 23.61, "O": 64.22, "Ta": 8.94, "Ti": 3.22}, "method": "One cell of this glass, which learned potentials quenched from the melt and DFT then relaxed. One cell's values scatter about the glass's. Springs kept the hot anions from pairing. So fast a quench leaves more disorder than a real glass has, and the composition may really crystallise or unmix. VASP then calculated the cells in r²SCAN+rVV10 at one k-point, without spin. A cell counts as relaxed if no force is over 0.15 eV/Å. A learned potential proposes how the ions follow a strain or a field, and directions in which it slides are pinned. That can leave one cell's modulus a fifth too high. The moduli are Voigt's averages, an upper bound. Neighbours are counted within 1.32 times the cation's usual distance to its three nearest anions, and their means are over the cations. The mean bond length averages each kind of bond's median. The formation energy is from the elements' crystals and molecules, whose runs had their own cutoff and k-meshes, with no correction. The electrons' responses are plain r²SCAN's. The spectrum is of independent electrons on a finer mesh, with the empty bands raised by HSE06's shift. Tauc's line is fitted where α is 30,000 to 200,000 per cm, and no gap is given where it ends well below the cells' lowest transitions. The index is at 633 nm, from ε∞ in a finite field, with that spectrum's dispersion.", "check_against_measurements": {"summary": "Against measurements on dense films and bulk glasses of oxides and oxynitrides, this method's mean error, and its root-mean-square error in a change, were: density 1% low and 5% (45 cases); Young's modulus 18% low and 21% (29 cases); index 1% high and 3% (34 cases); dielectric constant κ 3% low and 37% (76 cases); Tauc gap 13% low and 23% (31 cases, and 1 with no value). Over amorphous materials of all sorts, they were 1% high and 2% for 50 bond lengths, and 1% high and 13% for 53 coordination numbers. No formation energy or thermal conductivity was compared.", "properties": {"density": {"bar": "met", "least_change_taken_as_resolved": "12%"}, "Young's modulus": {"bar": "missed, with an error in a change of 21% (23% among films), against a bar of 11% and 64% for predicting no change", "least_change_taken_as_resolved": "26%"}, "refractive index": {"bar": "missed, with an error in a change of 4.1% among films, against a bar of 3.5% and 19% for predicting no change", "least_change_taken_as_resolved": "7%"}, "dielectric constant κ": {"bar": "missed, with an error in a change of 37% (45% among films), against a bar of 15% and 90% for predicting no change", "least_change_taken_as_resolved": "57%"}, "Tauc gap": {"bar": "missed, with an error in a change of 23%, against a bar of 9% and 39% for predicting no change", "least_change_taken_as_resolved": "26%"}, "mean bond length": {"bar": "missed, with an error in a change of 2.7% among films, against a bar of 2% and 22% for predicting no change", "least_change_taken_as_resolved": "4%"}, "mean coordination number": {"bar": "missed, with an error in a change of 13% (15% among films), against a bar of 10% and 69% for predicting no change", "least_change_taken_as_resolved": "17%"}}}, "atoms_in_the_cell": {"Al": 23, "O": 63, "Ta": 9, "Ti": 3}, "density_g_per_cm3": 4.986, "youngs_modulus_gpa": 154.915, "mean_coordination": 5.0, "mean_bond_length_angstrom": 1.878, "formation_energy_ev_per_atom": -3.162, "static_dielectric_constant": 13.98, "refractive_index": 1.909, "tauc_gap_ev": 4.311, "bulk_modulus_gpa": 113.367, "shear_modulus_gpa": 60.882, "electronic_dielectric_constant": 3.533, "hse06_gap_between_levels_at_gamma_ev": 4.133, "failures": [], "structure_from_the_learned_potential": {"cubic_cell_side_angstrom": 10.44, "positions_angstrom": {"Al": [[4.586, 5.907, 9.891], [4.523, 1.5, 5.452], [2.125, 2.923, 4.95], [8.983, 2.179, 8.588], [1.32, 0.045, 1.399], [5.025, 9.024, 0.012], [9.122, 9.646, 2.281], [0.438, 0.155, 8.868], [8.103, 7.486, 3.522], [6.378, 5.429, 1.875], [7.772, 6.018, 5.882], [6.911, 3.396, 6.609], [5.536, 4.074, 4.252], [8.55, 4.476, 2.997], [10.128, 4.33, 6.656], [10.372, 1.927, 3.348], [6.078, 10.311, 7.957], [1.745, 5.233, 1.116], [6.153, 8.886, 2.341], [6.188, 8.816, 5.465], [7.084, 7.365, 8.92], [7.787, 10.178, 10.074], [5.097, 6.216, 6.703]], "O": [[4.38, 8.958, 1.672], [2.859, 5.909, 10.279], [7.113, 10.059, 6.33], [7.661, 9.413, 3.152], [2.968, 9.595, 5.299], [10.213, 0.574, 2.112], [6.827, 4.053, 3.054], [8.399, 4.347, 6.214], [9.736, 3.838, 8.391], [0.9, 5.666, 6.794], [7.88, 1.958, 7.173], [5.598, 7.353, 10.019], [3.065, 2.19, 6.271], [6.474, 9.763, 0.771], [9.139, 6.809, 6.788], [5.658, 4.776, 0.277], [0.609, 3.344, 5.593], [1.735, 9.354, 2.708], [10.157, 1.103, 7.434], [8.935, 9.016, 0.595], [8.66, 5.869, 4.047], [8.179, 5.138, 1.313], [3.661, 3.592, 4.047], [0.865, 7.428, 4.97], [2.179, 3.945, 8.244], [9.758, 3.367, 2.79], [3.611, 5.809, 5.675], [10.346, 8.832, 8.396], [3.135, 7.599, 3.591], [4.156, 5.854, 8.182], [4.57, 9.551, 8.839], [9.183, 0.73, 9.626], [4.138, 0.988, 3.764], [0.801, 7.105, 1.156], [5.998, 3.592, 8.156], [0.237, 4.508, 0.506], [5.871, 2.617, 5.33], [4.912, 5.501, 3.034], [4.813, 0.339, 6.747], [9.821, 9.3, 5.918], [6.546, 1.045, 9.296], [2.807, 0.89, 1.302], [7.954, 3.183, 9.955], [7.266, 9.107, 8.731], [1.722, 5.635, 2.93], [2.709, 3.752, 1.395], [1.014, 9.569, 10.381], [9.735, 8.16, 3.013], [6.723, 6.414, 7.532], [1.692, 2.001, 3.513], [2.275, 7.763, 7.526], [4.951, 8.078, 6.528], [9.247, 1.225, 4.525], [6.801, 7.174, 2.267], [5.162, 2.38, 1.258], [4.111, 2.19, 9.274], [1.227, 1.709, 9.492], [8.593, 6.7, 9.689], [0.558, 6.376, 9.181], [2.153, 0.105, 7.873], [7.255, 7.546, 5.078], [5.324, 9.113, 3.973], [6.096, 5.073, 5.641]], "Ta": [[9.128, 4.804, 10.096], [3.514, 2.335, 2.214], [2.14, 5.844, 8.204], [2.578, 2.101, 8.297], [3.378, 9.273, 7.082], [5.924, 2.819, 9.858], [1.152, 7.538, 3.18], [8.901, 0.454, 6.128], [10.317, 7.947, 10.125]], "Ti": [[3.594, 9.553, 3.437], [3.39, 5.8, 3.925], [0.115, 7.741, 6.685]]}}, "structure_relaxed_by_dft": {"cubic_cell_side_angstrom": 10.424, "positions_angstrom": {"Al": [[4.562, 5.904, 9.887], [4.532, 1.497, 5.438], [2.14, 2.914, 4.932], [8.961, 2.177, 8.584], [1.328, 0.062, 1.375], [4.994, 9.026, 0.013], [9.101, 9.666, 2.295], [0.434, 0.141, 8.855], [8.096, 7.493, 3.519], [6.396, 5.435, 1.856], [7.761, 6.013, 5.865], [6.902, 3.402, 6.589], [5.543, 4.071, 4.23], [8.561, 4.485, 2.981], [10.119, 4.323, 6.645], [10.374, 1.921, 3.329], [6.067, 10.302, 7.942], [1.727, 5.21, 1.14], [6.133, 8.879, 2.339], [6.165, 8.802, 5.454], [7.05, 7.355, 8.91], [7.766, 10.162, 10.063], [5.083, 6.188, 6.701]], "O": [[4.355, 8.952, 1.673], [2.83, 5.914, 10.284], [7.096, 10.04, 6.327], [7.635, 9.419, 3.159], [2.949, 9.559, 5.28], [10.206, 0.592, 2.084], [6.841, 4.061, 3.037], [8.393, 4.344, 6.201], [9.737, 3.817, 8.368], [0.889, 5.667, 6.814], [7.867, 1.962, 7.157], [5.563, 7.355, 10.001], [3.073, 2.18, 6.255], [6.445, 9.757, 0.769], [9.109, 6.804, 6.78], [5.655, 4.779, 0.27], [0.64, 3.358, 5.589], [1.73, 9.344, 2.689], [10.147, 1.106, 7.423], [8.903, 9.007, 0.616], [8.661, 5.875, 4.038], [8.206, 5.146, 1.294], [3.679, 3.572, 4.031], [0.865, 7.409, 4.974], [2.168, 3.931, 8.242], [9.774, 3.378, 2.805], [3.614, 5.796, 5.655], [10.317, 8.805, 8.389], [3.116, 7.579, 3.554], [4.128, 5.832, 8.18], [4.548, 9.546, 8.819], [9.165, 0.719, 9.607], [4.148, 0.975, 3.756], [0.765, 7.066, 1.174], [5.982, 3.599, 8.121], [0.268, 4.42, 0.519], [5.878, 2.612, 5.307], [4.921, 5.502, 3.02], [4.802, 0.325, 6.724], [9.799, 9.289, 5.911], [6.545, 1.051, 9.276], [2.833, 0.877, 1.293], [7.96, 3.194, 9.923], [7.239, 9.093, 8.719], [1.707, 5.611, 2.942], [2.734, 3.757, 1.401], [1.003, 9.533, 10.37], [9.72, 8.186, 3.028], [6.701, 6.396, 7.525], [1.706, 1.977, 3.505], [2.254, 7.745, 7.571], [4.935, 8.05, 6.52], [9.245, 1.21, 4.494], [6.801, 7.174, 2.26], [5.19, 2.381, 1.254], [4.116, 2.193, 9.258], [1.243, 1.675, 9.508], [8.542, 6.723, 9.69], [0.45, 6.278, 9.212], [2.129, 0.091, 7.845], [7.242, 7.542, 5.07], [5.296, 9.079, 3.964], [6.093, 5.064, 5.626]], "Ta": [[9.183, 4.83, 10.056], [3.542, 2.328, 2.206], [2.116, 5.828, 8.231], [2.573, 2.084, 8.284], [3.368, 9.248, 7.068], [5.942, 2.834, 9.832], [1.138, 7.523, 3.171], [8.881, 0.466, 6.112], [10.26, 7.928, 10.116]], "Ti": [[3.569, 9.547, 3.418], [3.391, 5.789, 3.907], [0.108, 7.729, 6.669]]}}, "run_times": ["melt and quench on the learned potential PET-MAD-S 1.6 (with VASP's single points, to correct its pressure), 6 runs (98 to 100 atoms): 6,281 to 8,844 s each on 4 vCPUs (AMD EPYC).", "r²SCAN+rVV10 relaxation in VASP, 6 runs (98 to 100 atoms): 314 to 5,880 s each on 16 vCPUs (AMD EPYC).", "r²SCAN response to a field in VASP, 4 runs (98 to 100 atoms): 1,144 to 1,499 s each on 16 vCPUs (AMD EPYC, Intel Xeon).", "r²SCAN+rVV10 force constants in VASP, 4 runs (98 to 100 atoms): 557 to 1,176 s each on 16 vCPUs (AMD EPYC, Intel Xeon).", "r²SCAN+rVV10 elastic constants in VASP, 6 runs (98 to 100 atoms): 742 to 1,636 s each on 16 vCPUs (AMD EPYC, Intel Xeon).", "HSE06 levels in VASP, 4 runs (98 to 100 atoms): 195 to 298 s each on 16 vCPUs (AMD EPYC).", "r²SCAN optical spectrum in VASP, 4 runs (98 to 100 atoms): 579 to 932 s each on 16 vCPUs (AMD EPYC, Intel Xeon)."]}